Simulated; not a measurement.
{"formula": "CaY3In4", "space_group": "R-3m", "property": "Bader charges", "method": {"name": "r²SCAN, with Bader's analysis of the density", "program": "our DFT code", "known_error": "In our tests on over 100 crystals, our DFT code's and VASP's mean charges of an element differed by 0.01 e in the median, and by about 0.3 e at most, in perchlorates, where our DFT code's match a calculation with all the electrons."}, "notes": ["Sites are numbered by element in the order of the structure's list, and are given only where an element's atoms differ by 0.05 e or more.", "A Bader charge is not an oxidation state: in a salt it's usually smaller, and in an alloy it also counts how the atoms share the space.", "Our own script averages the atoms' charges, and gives any maximum of the density on a bond between two like atoms of a non-metal or metalloid to those atoms.", "Electrons between the atoms, as in an electride, count as an atom's unless the density has a maximum there."], "structure": {"cell": {"a": 5.331, "c": 26.16}, "sites": [["Ca", "3a", 0, 0, 0], ["Y", "3b", 0, 0, 0.5], ["Y", "6c", 0, 0, 0.2517], ["In", "6c", 0, 0, 0.1259], ["In", "6c", 0, 0, 0.376]], "relaxed_in": "r²SCAN", "starting_structure": "a calculated one from the Alexandria database"}, "values": {"mean_charges_e": {"Ca": 1.29, "Y": 1.43, "In": -1.4}, "charges_of_unlike_sites_e": {"In1": -1.37, "In2": -1.42}, "mean_basin_volumes_Å3": {"Ca": 14.8, "Y": 18.8, "In": 35.9}}, "ground_state": {"method": "r²SCAN", "program": "our DFT code", "energy_above_hull_meV_per_atom": 19, "magnetic_order": "none"}, "run_times": {"this_property": ["Our DFT code, r²SCAN single point with Bader charges (8 atoms, 500 k-points): 19 s on 4 vCPUs (AMD EPYC)."]}}